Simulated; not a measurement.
{"series": "Ions by the loss of PMe3 from Al(PMe3)X3, in the gas", "what_changes": "the ligand X", "about": "These values are gathered from the members' own records, and the series may have further members that aren't given here. A pair of members is compared in the methods that have both. The methods disagree on it if two put it in opposite orders, each by more than any stated margin, and it's otherwise too close to tell if one is within that margin. Signs are counted likewise. A percentage is null where the mean size is within the margin. Agreement between methods doesn't show that they're right.", "quantities": [{"quantity": "the threshold at 0 K of dissociative ionisation, in eV", "methods_and_checks": ["A threshold is the least energy that an electron has to bring for the parts at rest, with no barrier or resonance calculated, and a negative one means that the step gives out energy. Single points in PySCF, in a triple-zeta basis with diffuse functions (quadruple zeta for CCSD(T)), on ωB97X-D3(BJ) structures, with a shared spin–orbit shift and, unless the value is vertical, zero-point energy. A member may never have been made. Each ion has the lowest form that any start reached. Other isomers weren't searched for, and may lie lower. The check that follows covers only the members that are marked as within it. On 16 measured thresholds of dissociative ionisation (of halomethanes, three hydrides and three carbonyls), ωB97M-V is off by a mean of 0.25 eV (2.1%), which passes the limit of 3% that was set beforehand, as do its trends."], "members": [{"member": "e⁻ + AlH3(PMe3) → AlH3⁺ + PMe3 + 2 e⁻ (X = H)", "ωB97M-V": 11.44, "PBE0-D3(BJ)": 11.47, "r²SCAN-D4": 11.41, "B2GP-PLYP-D3(BJ)": 11.45, "CCSD(T)": 11.55}, {"member": "e⁻ + AlMe3(PMe3) → AlMe3⁺ + PMe3 + 2 e⁻ (X = Me)", "ωB97M-V": 9.76, "PBE0-D3(BJ)": 9.76, "r²SCAN-D4": 9.63, "B2GP-PLYP-D3(BJ)": 9.8, "CCSD(T)": 9.89}, {"member": "e⁻ + AlF3(PMe3) → AlF3⁺ + PMe3 + 2 e⁻ (X = F)", "note": "ωB97M-V is 0.41 eV from CCSD(T) for this value, so the main value is unsure.", "ωB97M-V": 15.64, "PBE0-D3(BJ)": 15.6, "r²SCAN-D4": 15.36, "B2GP-PLYP-D3(BJ)": 15.96, "CCSD(T)": 16.04}, {"member": "e⁻ + AlCl3(PMe3) → AlCl3⁺ + PMe3 + 2 e⁻ (X = Cl)", "ωB97M-V": 12.92, "PBE0-D3(BJ)": 12.9, "r²SCAN-D4": 12.76, "B2GP-PLYP-D3(BJ)": 13.04, "CCSD(T)": 13.08}, {"member": "e⁻ + AlBr3(PMe3) → AlBr3⁺ + PMe3 + 2 e⁻ (X = Br)", "ωB97M-V": 12.0, "PBE0-D3(BJ)": 12.0, "r²SCAN-D4": 11.88, "B2GP-PLYP-D3(BJ)": 12.1, "CCSD(T)": 12.13}], "agreement": {"margin": 0.05, "all methods": {"on_each_member's_sign": {"agree": 5, "disagree": 0}, "on_each_pair's_order": {"agree": 10, "disagree": 0}}, "PBE0-D3(BJ) against ωB97M-V": {"on_each_member's_sign": {"agree": 5, "disagree": 0}, "on_each_pair's_order": {"agree": 10, "disagree": 0}, "mean_difference": -0.006, "mean_absolute_difference_as_percent_of_the_mean_size": 0.1, "mean_absolute_difference_in_changes_between_members_as_percent_of_their_mean_size": 1.2}, "r²SCAN-D4 against ωB97M-V": {"on_each_member's_sign": {"agree": 5, "disagree": 0}, "on_each_pair's_order": {"agree": 10, "disagree": 0}, "mean_difference": -0.144, "mean_absolute_difference_as_percent_of_the_mean_size": 1.2, "mean_absolute_difference_in_changes_between_members_as_percent_of_their_mean_size": 4.1}, "B2GP-PLYP-D3(BJ) against ωB97M-V": {"on_each_member's_sign": {"agree": 5, "disagree": 0}, "on_each_pair's_order": {"agree": 10, "disagree": 0}, "mean_difference": 0.118, "mean_absolute_difference_as_percent_of_the_mean_size": 1.0, "mean_absolute_difference_in_changes_between_members_as_percent_of_their_mean_size": 5.3}, "CCSD(T) against ωB97M-V": {"on_each_member's_sign": {"agree": 5, "disagree": 0}, "on_each_pair's_order": {"agree": 10, "disagree": 0}, "mean_difference": 0.186, "mean_absolute_difference_as_percent_of_the_mean_size": 1.5, "mean_absolute_difference_in_changes_between_members_as_percent_of_their_mean_size": 4.6}}}, {"quantity": "the threshold at 0 K of dissociative attachment, with the electron on what remains, in eV", "methods_and_checks": ["A threshold is the least energy that an electron has to bring for the parts at rest, with no barrier or resonance calculated, and a negative one means that the step gives out energy. Single points in PySCF, in a triple-zeta basis with diffuse functions (quadruple zeta for CCSD(T)), on ωB97X-D3(BJ) structures, with a shared spin–orbit shift and, unless the value is vertical, zero-point energy. A member may never have been made. Each ion has the lowest form that any start reached. Other isomers weren't searched for, and may lie lower. Thresholds of attachment aren't checked against measurements."], "members": [{"member": "e⁻ + AlH3(PMe3) → AlH3⁻ + PMe3 (X = H)", "ωB97M-V": 0.81, "PBE0-D3(BJ)": 0.75, "r²SCAN-D4": 0.67, "B2GP-PLYP-D3(BJ)": 0.86, "CCSD(T)": 0.72}, {"member": "e⁻ + AlMe3(PMe3) → AlMe3⁻ + PMe3 (X = Me)", "ωB97M-V": 1.06, "PBE0-D3(BJ)": 1.01, "r²SCAN-D4": 0.91, "B2GP-PLYP-D3(BJ)": 1.08, "CCSD(T)": 0.95}, {"member": "e⁻ + AlF3(PMe3) → AlF3⁻ + PMe3 (X = F)", "ωB97M-V": 0.64, "PBE0-D3(BJ)": 0.57, "r²SCAN-D4": 0.53, "B2GP-PLYP-D3(BJ)": 0.65, "CCSD(T)": 0.55}, {"member": "e⁻ + AlCl3(PMe3) → AlCl3⁻ + PMe3 (X = Cl)", "ωB97M-V": 0.29, "PBE0-D3(BJ)": 0.26, "r²SCAN-D4": 0.16, "B2GP-PLYP-D3(BJ)": 0.34, "CCSD(T)": 0.22}, {"member": "e⁻ + AlBr3(PMe3) → AlBr3⁻ + PMe3 (X = Br)", "ωB97M-V": 0.12, "PBE0-D3(BJ)": 0.11, "r²SCAN-D4": -0.01, "B2GP-PLYP-D3(BJ)": 0.19, "CCSD(T)": 0.06}], "agreement": {"margin": 0.05, "all methods": {"on_each_member's_sign": {"agree": 4, "disagree": 0, "too_close_to_tell": 1}, "on_each_pair's_order": {"agree": 10, "disagree": 0}}, "PBE0-D3(BJ) against ωB97M-V": {"on_each_member's_sign": {"agree": 5, "disagree": 0}, "on_each_pair's_order": {"agree": 10, "disagree": 0}, "mean_difference": -0.044, "mean_absolute_difference_as_percent_of_the_mean_size": 7.5, "mean_absolute_difference_in_changes_between_members_as_percent_of_their_mean_size": 6.3}, "r²SCAN-D4 against ωB97M-V": {"on_each_member's_sign": {"agree": 4, "disagree": 0, "too_close_to_tell": 1}, "on_each_pair's_order": {"agree": 10, "disagree": 0}, "mean_difference": -0.132, "mean_absolute_difference_as_percent_of_the_mean_size": 22.6, "mean_absolute_difference_in_changes_between_members_as_percent_of_their_mean_size": 3.8}, "B2GP-PLYP-D3(BJ) against ωB97M-V": {"on_each_member's_sign": {"agree": 5, "disagree": 0}, "on_each_pair's_order": {"agree": 10, "disagree": 0}, "mean_difference": 0.04, "mean_absolute_difference_as_percent_of_the_mean_size": 6.8, "mean_absolute_difference_in_changes_between_members_as_percent_of_their_mean_size": 6.2}, "CCSD(T) against ωB97M-V": {"on_each_member's_sign": {"agree": 5, "disagree": 0}, "on_each_pair's_order": {"agree": 10, "disagree": 0}, "mean_difference": -0.084, "mean_absolute_difference_as_percent_of_the_mean_size": 14.4, "mean_absolute_difference_in_changes_between_members_as_percent_of_their_mean_size": 5.0}}}]}